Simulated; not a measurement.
{"formula": "BaLa(BO3)2", "space_group": "C2/c", "property": "plasma frequency and Fermi velocity", "method": {"name": "r²SCAN", "program": "The DFT code and BoltzTraP2 26.3.1", "known_error": "In our tests on 28 metals, its plasma frequencies missed the measured ones by 13% in the median and were mostly too high, most of all in the magnets Fe and FeSn, at 1.7 and 2.6 times the measured."}, "notes": ["BoltzTraP2 interpolated the bands from 582 irreducible k-points. The sums over the Fermi surface are at 300 K, without spin–orbit coupling. The plasma frequency is Drude's, unscreened. All electrons are taken to have one mean free path λ, which isn't calculated. Correlations that make electrons heavier are left out.", "These are the figures of the magnetic order that is given, and can change much with that order.", "The remaining notes are on the crystal's structure and ground state.", "r²SCAN can give a metal moments that are too large, or that the real one lacks, and can choose the wrong order."], "caution": "The crystal's structure or ground state is in some doubt; see the notes after the results.", "structure": {"cell": {"a": 8.68, "b": 10.184, "c": 7.107, "beta": 111.39}, "sites": [["Ba", "4e", 0, 0.1441, 0.25], ["La", "4e", 0, 0.5973, 0.25], ["B", "8f", 0.2466, 0.3814, 0.2698], ["O", "8f", 0.0952, 0.3853, 0.1147], ["O", "8f", 0.1691, 0.2338, 0.679], ["O", "8f", 0.1995, 0.0072, 0.6185]], "relaxed_in": "r²SCAN", "starting_structure": "a calculated one from the Alexandria database"}, "values": {"plasma_frequency_eV": 1.01, "rms_fermi_velocity_1e5_m_per_s": 1.28, "resistivity_times_mean_free_path_1e-16_ohm_m2": 65.9, "lowest_plasma_frequency_eV": 0.56, "highest_plasma_frequency_eV": 1.21, "resistivity_times_mean_free_path_along_best_axis_1e-16_ohm_m2": 47.7, "resistivity_times_mean_free_path_along_worst_axis_1e-16_ohm_m2": 176, "spin_polarisation_of_current_percent": -100}, "ground_state": {"method": "r²SCAN", "program": "dft", "energy_above_hull_meV_per_atom": 89, "magnetic_order": "ferromagnetic", "kind_of_order_is_decided_in_this_method": false}, "notes_on_the_results": {"notes": ["The plasma frequency is 1.21 eV along [101], 1.15 along b and 0.56 at 13° from [10−1], with a root mean square of 1.01.", "The resistivity times λ is 47.7 × 10⁻¹⁶ Ω m² at 4° from [101], 52.9 along b and 176 at 16° from [10−1], with a harmonic mean of 65.9.", "The mean plasma frequency is 0.00 eV for the majority spin and 1.01 eV for the minority spin, which add in squares. In these sums the two spins have 0.00 and 0.35 states per eV and atom. With one relaxation time, the current's spin polarisation is 100%, in favour of the minority spin.", "The remaining notes are on the crystal's structure and ground state.", "The magnetic order is undecided, since a rougher run with opposed spins, which are slight within the atomic spheres, ended near or below parallel spins and wasn't followed up.", "The crystal's carriers and moments are those of holes in its anions' p bands. A functional without exact exchange spreads such holes too far, and so can a hybrid on the same symmetric structure. A real crystal would probably trap them, on single anions or in bonds between two, and not be a magnetic metal."]}, "run_times": {"this_property": ["r²SCAN single point with band energies, 5 runs (20 atoms, 324 k-points, spin-polarised): from 30 s (bands at 88 k-points) to 77 s (bands at 582 k-points) on 16 vCPUs (AMD EPYC), summing to 4.5 min.", "BoltzTraP2, band interpolation and Boltzmann transport, 3 runs (20 atoms, 7 bands): from 3 s (88 irreducible k-points) to 4 s (582 irreducible k-points) on 4 vCPUs (AMD EPYC), summing to 10 s.", "Together these used 73 vCPU-minutes."]}}